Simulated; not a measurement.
{"step": "CH3O* → HCHO* + H*", "face": "W(110)", "about": "Part of a network of reactions for the thermal atomic layer deposition of W on itself. The slab was cut from the crystal at rev-vdW-DF2's lattice (a = 3.172 Å), and is 6.7 Å thick, with its lowest 50% of atoms held. In rev-vdW-DF2's tests of this slab with Cl, CO and an adatom, a finer k-mesh than the energies' moved an energy of adsorption by up to 0.04 eV (2.1%), a wider cell (where the site was the same) by 0.010 eV (0.5%), and more held layers by 0.02 eV (0.8%), where the percentages are of those energies' mean size.", "method": "Plane-wave PAW DFT in our DFT code. rev-vdW-DF2 made the structures and vibrations, from starts that learned potentials proposed, and r²SCAN+rVV10, optB88-vdW and RPBE are single points on those structures. optB88-vdW is close kin to rev-vdW-DF2, so their agreement shows little, and RPBE has no dispersion, so it binds large fragments too weakly. A star marks what is adsorbed. Each fragment is alone in its cell on a clean face, where a film that grows is crowded and rough. Energies are electronic, with no zero-point energy unless they say so. The slab is W64, with its lowest 32 atoms held, in a cell of 1.14 nm² by 22.5 Å, with a dipole correction. Its k-mesh is 3×3 for structures and 3×3 for energies, which are extrapolated from a Gaussian smearing of 0.2 eV. Each energy had a search for lower electronic states. rev-vdW-DF2's also tested for a magnet, and the other methods have spin only where it found one. Wavenumbers are with the slab held still, so by the reduced mass the stretch of a bond to one of its atoms is too low, by up to about half where that atom is much the lighter. Reactants and products are each at their lowest found, and apart, from runs that aren't among those timed here. Atoms count as bonded within 1.22 times the sum of their covalent radii plus 0.1 Å, and hollows of different stacking aren't told apart.", "search": "The learned potential PET-MAD began 18 scans and 40 guesses with the bonds half made, and refined the lowest, which it also tried at 24 other places. Another learned potential climbed from 32 copies of the lowest tops. DFT tried 4 of the lowest paths, and a lower one may exist. Moves between sites and conformers are taken to be faster than the step. One calculator jumped between all these structures, which is the likely cause of any warning on its trajectory's energy.", "known_errors": ["Against 15 barriers of small molecules on Ru, Rh, Ir and NiAl, derived from measurements (three are those of functionals that match molecular beams, one of them RPBE), the mean absolute error was 0.41 eV (46% of the mean size) in rev-vdW-DF2, 0.50 (55%) in r²SCAN+rVV10, 0.35 (39%) in optB88-vdW and 0.16 (18%) in RPBE. On average rev-vdW-DF2 put the 7 from the gas 0.56 eV (77%) too low, the 5 splittings on the surface 0.29 eV (31%) too low and the 3 recombinations 0.28 eV (22%) too high. In rev-vdW-DF2, 29 differences between them of over 0.2 eV (0.87 on average) were 58% off, and 86% had the right sign. So rev-vdW-DF2 missed our pass mark (0.2 eV and 25%, with differences under 50% off and 85% right in sign). RPBE met it. Trends between faces are barely tested. No measured case had a halogen, a precursor or a large ligand, or was on Mo or a silicide.", "A random 162 steps were searched again on PET-MAD alone, about three times as hard and from another seed. In rev-vdW-DF2 its top was over 0.1 eV lower (about 14% of a typical barrier) in 24, and that much higher in 11. Only 10 of the lower ones were converged saddles that lead to the products, and those were at most 0.5 eV lower.", "As a test of the program alone, VASP made r²SCAN+rVV10 single points on the same structures for 1099 steps of smaller fragments without spin. Its barriers differed from our DFT code's by a mean 0.004 eV (0.6% of their mean size), and by at most 0.03."], "outcome": "The top is a saddle that was converged on DFT's forces, with a negative curvature along its mode. DFT relaxations from its two sides gave the structures before and after it. Those could stop at 0.05 eV/Å, so either may be a shelf and no true minimum.", "top_above_the_reactants_eV": {"rev-vdW-DF2": 0.85, "r²SCAN+rVV10": 0.86, "optB88-vdW": 0.93, "RPBE": 0.9, "range": "0.08 eV, 9% of their mean size (0.08 eV without RPBE)"}, "reaction_energy_eV": {"rev-vdW-DF2": -0.39, "r²SCAN+rVV10": -0.58, "optB88-vdW": -0.25, "RPBE": -0.3, "range": "0.33 eV, 87% of their mean size (0.33 eV without RPBE)", "signs": "agree"}, "rates": {"about": "By transition-state theory, at kT/h over the highest in free energy of the top and the two sides, with no tunnelling, diffusion or count of equivalent paths. Where two fragments meet, a constant is per site, and is to be multiplied by both coverages. The adsorbate's atoms vibrate harmonically on a rigid slab, with imaginary modes and those under 50 cm⁻¹ raised to that, which understates the entropy of what is loosely bound.", "°C": [200, 300, 400], "forward": {"rev-vdW-DF2_zero_point_change_to_the_top_eV": -0.17, "rev-vdW-DF2_prefactor_over_the_top_at_300_°C_per_s": "2.2e+12", "log10_rate_constant_per_s": {"rev-vdW-DF2": [5.1, 6.4, 7.3], "r²SCAN+rVV10": [5.0, 6.3, 7.3], "optB88-vdW": [4.2, 5.7, 6.7], "RPBE": [4.5, 5.9, 6.9], "range": [0.9, 0.7, 0.6], "range_without_RPBE": [0.9, 0.7, 0.6]}}, "backward": {"rev-vdW-DF2_zero_point_change_to_the_top_eV": 0.03, "rev-vdW-DF2_prefactor_over_the_top_at_300_°C_per_s": "1.5e+13", "log10_rate_constant_per_s": {"rev-vdW-DF2": [-0.3, 2.1, 3.8], "r²SCAN+rVV10": [-2.5, 0.3, 2.3], "optB88-vdW": [0.2, 2.5, 4.1], "RPBE": [0.0, 2.4, 4.0], "range": [2.7, 2.2, 1.8], "range_without_RPBE": [2.7, 2.2, 1.8]}}}, "in_rev-vdW-DF2": {"apart": {"CH3O*": "O to 3 W", "HCHO*": "C to 3 W; H to 1 W; O to 2 W", "H*": "H to 3 W"}, "along_the_path": {"before": {"eV_against_the_top_on_the_structures_mesh": -0.85, "parting_C1–H3_Å": 1.1, "bonded": "O to 3 W"}, "top": {"eV_against_the_top_on_the_structures_mesh": 0.0, "parting_C1–H3_Å": 1.5, "bonded": "C to 1 W; H to 1 W; O to 2 W"}, "after": {"eV_against_the_top_on_the_structures_mesh": -0.76, "parting_C1–H3_Å": 2.54, "bonded": "C to 1 W; H to 3 W; O to 3 W"}}, "at_the_top": {"bonds_to_the_slab_Å": {"C1–W(s)": [2.43], "H3–W(s)": [1.85], "O5–W(s)": [2.13, 2.18]}, "own_bonds_Å": {"C1–H2": 1.1, "C1–H4": 1.1, "C1–O5": 1.41}, "bader_charge_e": -0.88, "bader_charges_e": {"C1": 0.29, "H2": 0.06, "H3": -0.17, "H4": 0.06, "O5": -1.11}, "work_function_eV": {"clean": 5.02, "with_it": 4.65}, "d_band_centre_of_the_bonded_atoms_when_clean_eV": 0.0, "largest_move_of_a_slab_atom_Å": 0.07, "wavenumbers_cm-1": "982i 134 195 330 371 389 573 764 932 1112 1150 1406 1673 2949 3017", "structure_Å": "C1 0.00 0.00 2.27; H2 0.78 -0.09 3.04; H3 0.87 -0.91 1.47; H4 -1.00 -0.17 2.70; O5 0.08 1.25 1.62; W(s) -0.32 -0.95 0.06; W(s) -1.26 1.72 0.04; W(s) 1.54 1.68 0.06"}}, "run_times": ["a search for a fragment's poses with the learned potential PET-MAD (69 atoms): 175 s on 16 vCPUs (Intel Xeon).", "a search for a step's saddles with the learned potential PET-MAD (69 atoms): 531 s on 16 vCPUs (AMD EPYC).", "rev-vdW-DF2 search for a saddle and its ends in our DFT code, with the learned potential PET-MAD choosing the steps, 2 runs (69 atoms): 1,393 to 1,518 s each on 16 vCPUs (AMD EPYC, Intel Xeon).", "rev-vdW-DF2 relaxation of a slab in our DFT code (64 atoms): 78 s on 16 vCPUs (Intel Xeon).", "rev-vdW-DF2 single point on a slab in our DFT code, with a search for lower electronic states, 3 runs (64 to 69 atoms): 35 to 337 s each on 16 vCPUs (AMD EPYC).", "r²SCAN+rVV10 single point on a slab in our DFT code, with a search for lower electronic states, 2 runs (64 to 69 atoms): 193 to 196 s each on 16 vCPUs (Intel Xeon).", "optB88-vdW single point on a slab in our DFT code, with a search for lower electronic states, 2 runs (64 to 69 atoms): 66 to 75 s each on 16 vCPUs (AMD EPYC, Intel Xeon).", "RPBE single point on a slab in our DFT code, with a search for lower electronic states, 2 runs (64 to 69 atoms): 36 to 61 s each on 16 vCPUs (AMD EPYC, Intel Xeon).", "searches for saddles and their ends with a learned potential, and not DFT (69 atoms): 21 s on one shared H100.", "rev-vdW-DF2 force constants of an adsorbate by finite differences in our DFT code (69 atoms): 595 s on 16 vCPUs (AMD EPYC)."]}